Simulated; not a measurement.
{"formula": "AlN", "space_group": "P6_3mc", "property": "the gap and the moments in a hybrid functional", "method": {"name": "a hybrid functional, starting from the crystal as relaxed in r²SCAN", "program": "dft", "settings": {"hybrid": "r2SCAN0"}, "run_in": "r²SCAN0", "as_run": ["The DFT code calculated the crystal as relaxed in r²SCAN, with no atom moved, in r²SCAN0, which has 25% exact exchange at every range, with the rest of exchange and correlation from r²SCAN."], "in_general": "Bands and any moments are made self-consistent in the hybrid from the ground state's magnetic order, with atoms held and without spin–orbit coupling. The less a crystal screens, the more exact exchange it needs. In our tests against 125 nonmagnetic solids' measured gaps, HSE06 was mostly nearer where PBE0 gave under 5 eV, which averaged 0.5 too wide. PBE0 was nearer above. Beyond 6.5 eV both fell short. The DFT code gives the levels and the moments, and our own scripts find the band edges among them."}, "notes": ["The DFT code calculated the crystal as relaxed in r²SCAN, with no atom moved, in r²SCAN0, which has 25% exact exchange at every range, with the rest of exchange and correlation from r²SCAN."], "structure": {"cell": {"a": 3.107, "c": 4.978}, "sites": [["Al", "2b", "1/3", "2/3", 0], ["N", "2b", "1/3", "2/3", 0.3816]], "relaxed_in": "r²SCAN", "starting_structure": "a measured one from the Crystallography Open Database"}, "values": {"band_gap_by_r²SCAN0_in_eV": 6.74}, "notes_on_the_results": {"notes": ["Band gap (r²SCAN0): 6.74 eV, direct, at Γ. r²SCAN's own gap is 4.88 eV, and direct."]}, "run_times": {"this_calculation": ["r²SCAN0 single point (4 atoms, 144 k-points): 7 s on 16 vCPUs (Intel Xeon)."]}}